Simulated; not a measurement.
{"formula": "Mn2Ni9Sb", "space_group": "P4/mmm", "property": "relaxed structure and formation energy", "method": {"name": "r²SCAN", "program": "dft", "known_error": "On magnetic metals in our tests, it missed measured formation enthalpies by 0.08 eV per atom and volumes by 2% on average. Its competing phases and elements may have used any of our builds. Put on one zero, their energies agreed within 0.13 meV per atom in nine of ten, but about one magnetic run in fifty ended in another state."}, "notes": ["A learned potential took the relaxation's first steps, and DFT finished it. No distortion of lower symmetry was looked for, except any that an order of spins or orbitals brings, so the crystal may be unstable against one.", "The values with spin–orbit coupling rest on a further run, with no atom moved and the spins started along c. All the others leave it out.", "The hull is built from a list of measured and predicted phases of these elements, in the same method. Most of those were relaxed by a learned potential and then loosely by DFT, which in a few left the potential's cell as it was.", "In our tests the cohesive energies of 22 transition metals missed by 0.4 eV per atom on average, and a compound carries its elements' errors in proportion.", "The states at the Fermi level are averaged over about 0.1 eV.", "A label such as Ni1 counts that element's sites, in the structure's order.", "Our list of phases has no other structure of this formula, so none was compared.", "r²SCAN can give a metal moments that are too large, or that the real one lacks, and can choose the wrong order."], "structure": {"cell": {"a": 3.613, "c": 10.729}, "sites": [["Mn", "2g", 0, 0, 0.3397], ["Ni", "1c", 0.5, 0.5, 0], ["Ni", "2e", 0, 0.5, 0.5], ["Ni", "2h", 0.5, 0.5, 0.3365], ["Ni", "4i", 0, 0.5, 0.1762], ["Sb", "1a", 0, 0, 0]], "relaxed_in": "r²SCAN", "before_relaxation": {"source": "a calculated one from the Alexandria database", "space_group": "P4/mmm", "cell": {"a": 3.637, "c": 10.805}, "sites": [["Mn", "2g", 0, 0, 0.3394], ["Ni", "1c", 0.5, 0.5, 0], ["Ni", "2e", 0, 0.5, 0.5], ["Ni", "2h", 0.5, 0.5, 0.3368], ["Ni", "4i", 0, 0.5, 0.1766], ["Sb", "1a", 0, 0, 0]]}}, "values": {"formation_energy_eV_per_atom": -0.162, "energy_above_hull_meV_per_atom": 15, "cohesive_energy_eV_per_atom": 4.4, "band_gap_eV": 0.0, "states_at_fermi_level_per_eV_per_atom": 0.54, "unenhanced_sommerfeld_coefficient_mJ_per_K2_per_mol_of_atoms": 1.27, "density_g_per_cm3": 9.01, "volume_Å3_per_atom": 11.67, "magnetic_order": "ferromagnetic", "kind_of_order_is_decided_in_this_method": true, "net_moment_μB_per_formula_unit": 11.99, "formation_energy_with_spin_orbit_eV_per_atom": -0.161, "band_gap_with_spin_orbit_eV": 0.0, "states_at_fermi_level_with_spin_orbit_per_eV_per_atom": 0.54, "dimensions_of_bonding": 3, "is_polar": false, "nearest_neighbours_Å": {"Mn–Ni": 2.49, "Ni–Ni": 2.49, "Ni–Sb": 2.55}, "neighbours": {"Mn": "12 Ni (4 at 2.49, 4 at 2.52 and 4 at 2.56 Å) [cuboctahedron]", "Ni1": "4 Sb at 2.55 Å and 8 Ni at 2.61 Å [cuboctahedron]", "Ni2": "4 Mn at 2.49 Å and 8 Ni (4 at 2.52 and 4 at 2.55 Å) [cuboctahedron]", "Ni3": "8 Ni (4 at 2.49 and 4 at 2.52 Å) and 4 Mn at 2.56 Å [cuboctahedron]", "Ni4": "8 Ni (2 at 2.49, 4 at 2.55 and 2 at 2.61 Å), 2 Mn at 2.52 Å and 2 Sb at 2.61 Å [cuboctahedron]", "Sb": "12 Ni (4 at 2.55 and 8 at 2.61 Å) [cuboctahedron]"}, "shortest_distances_of_other_pairs_Å": {"Mn–Mn": 3.44, "Sb–Sb": 3.61, "Mn–Sb": 3.64}, "lowest_mixture_of_other_formulas": [{"formula": "MnNi3", "space_group": "Pm-3m", "share_of_atoms": 0.667, "formation_energy_eV_per_atom": -0.203, "structure_is_from": "the Materials Project"}, {"formula": "NiSb", "space_group": "P6_3/mmc", "share_of_atoms": 0.167, "formation_energy_eV_per_atom": -0.255, "structure_is_from": "the Materials Project"}, {"formula": "Ni", "share_of_atoms": 0.167}], "energy_above_that_mixture_meV_per_atom": 15}, "notes_on_the_results": {"notes": ["The formation energy is relative to antiferromagnetic δ-Mn (lower in r²SCAN than its usual form), ferromagnetic fcc Ni and rhombohedral Sb.", "The relaxed crystal is itself among the listed phases, one from Alexandria."]}, "run_times": {"relaxation_and_ground_state": ["The learned potential PET-OMat, first guess at the structure, which DFT may not use (12 atoms): 8 s on 4 vCPUs (Intel Xeon).", "r²SCAN single point, 4 runs (12 atoms, spin-polarised): from 22 s (100 k-points) to 79 s (256 k-points, light settings) on 4 vCPUs (Intel Xeon), summing to 2.9 min.", "r²SCAN single point, 13 runs (spin-polarised): from 19 s (24 atoms, 128 k-points, light settings) to 1.7 min (24 atoms, 392 k-points) on 16 vCPUs (Intel Xeon), summing to 8.9 min.", "r²SCAN relaxation (12 atoms, 300 k-points, spin-polarised, 5 steps): 20 s on 16 vCPUs (Intel Xeon).", "r²SCAN single point with band energies (12 atoms, 588 k-points, bands at 170 k-points, spin-polarised): 40 s on 16 vCPUs (Intel Xeon).", "r²SCAN single point with density of states (12 atoms, 128 k-points, 1,024-point k-mesh for the density of states, spin-polarised): 23 s on 16 vCPUs (Intel Xeon).", "r²SCAN+SOC single point with density of states (12 atoms, 128 k-points, 1,024-point k-mesh for the density of states): 63 s on 16 vCPUs (Intel Xeon).", "Together these used 3.2 vCPU-hours."]}}